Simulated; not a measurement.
{"material": "HfZn₂ on AlGaN₂(000-1)", "family": "contacts to nitride semiconductors", "design": {"semiconductor": "AlGaN2", "face": "(000-1)", "contact": "HfZn2"}, "name": "HfZn₂ on AlGaN₂(000-1)", "semiconductor": "AlGaN2", "semiconductor_face": "(000-1)", "contact": "HfZn2", "contact_structure": "relaxed from COD 7221109", "contact_space_group": "Fd-3m", "spin": "none, so any magnetic order is left out", "terminating_element": null, "segregated_element": null, "method": "Periodic cells of alternating semiconductor and contact, each with two interfaces and its own orientation of the contact, which takes the strain. The learned potential PET-MAD chose each cell's endings and arrangement. Our DFT code then relaxed all but the semiconductor's middle in r²SCAN (PAW, 480 eV). A barrier joins r²SCAN's Fermi level to the bulk's HSE06 band edges through the electrostatic potential in that middle, with spin–orbit coupling in the valence edge. It is the named face's, and the interface energy is the mean of that face's and the opposite one's. The interface energy is against the bulk semiconductor and the strained contact, whose strain energy is the learned potential's, at the chemical potentials given, which are in the middle of any range that is left free, and against the pure element for any added atoms. That with no reservoir has each cell at the potentials that favour it least, of those that the two crystals allow with the difference between the two mixed elements held as given. A relaxation has settled once its forces are under 0.12 eV/Å and the next step promises under 0.03 eV, or once they are under 0.35 eV/Å and two steps have gained under 0.03 eV.", "check_against_measurements": {"summary": "This method failed its comparison with measurements on such contacts. Against published electron barriers of 13 contacts on GaN and AlN, it was 1.16 eV off (root mean square), though studies of n-type and p-type layers differ by more than that among themselves. Within one study, the difference between two contacts was 1.00 eV off, which is worse than the 0.42 eV of predicting none. AlGaN₂, BN, most compounds and interface energies are unchecked. That comparison came before the search was made to favour stoichiometric faces, and a rerun of most of its cases was still worse than predicting none. The calculated gaps of GaN and AlN are 3.15 and 5.61 eV, against a measured 3.43 (Liu et al., MRS Proceedings) and 6.02 (Physical Review B 82, 075208, 2010). So these values are this method's, and aren't known to be a real contact's.", "properties": {}}, "notes": ["across this face the ordered alloy is a stack of pure planes, and each face is tried with only three of its four endings, so which parent compound's layer the contact meets, and a surplus of up to a plane, needn't be a preference", "on this polar face the barrier is rough, as the potential's slope in the semiconductor's middle is followed in a straight line to the face", "every interface is clean and at 0 K; the search lets the outer 3 to 4 Å of each crystal mix, which for a reactive metal can take up most or all of the contact, as that may be only 11 Å thick", "the search is short and can miss the lowest arrangement, and the barriers have no image lowering or band bending", "the k-mesh is shifted to leave out the zone's centre, so states at a band's very edge aren't sampled; a negative barrier means that the Fermi level lies in the band, and its size is rough", "VASP supplied the band edges' small steps from the k-mesh to the true extrema, and the spin–orbit shift", "the two mixed elements' chemical potentials differ as the energies of formation of AlN and GaN do, or as nearly as the contact allows", "in choosing the cells, any more or less N than a stoichiometric face has was priced at whichever end of the semiconductor's range of chemical potentials favours it least", "AlGaN₂ is an ordered crystal, which stands for the alloy with equal parts", "the search could add or remove outer atoms, so the element that meets the contact needn't be the one that usually ends this face"], "caution": "Some of these results are doubtful; see the notes after them.", "electron_barrier_eV": 1.21, "hole_barrier_eV": 2.97, "hse06_band_gap_eV": 4.18, "interface_energy_J_per_m2": -0.35, "interface_energy_with_no_reservoir_J_per_m2": 0.65, "values_are": "means over the cells", "cells_without_a_result": 0, "barrier_standard_error_eV": 0.23, "barrier_standard_error_is": "from these cells' scatter", "chemical_potentials_against_the_elements_eV": {"Al": -2.6, "Ga": -0.65, "N": -0.65, "Hf": -0.38, "Zn": -0.19}, "cells": [{"contact_face": "(111)", "contact_strains_percent": [5.8, 5.8], "area_angstrom2": 25.7, "formula": "Al11Ga12Hf9N27Zn12", "electron_barrier_eV": 1.44, "hole_barrier_eV": 2.74, "interface_energy_J_per_m2": -0.27, "rough_electron_barrier_at_the_opposite_face_eV": 0.74, "k_mesh": [6, 6, 1], "largest_force_eV_per_angstrom": 0.305, "relaxation_settled": true, "thickest_mixed_layer_angstrom": 1.5, "contact_atoms": 21, "contact_atoms_over_3.6_angstrom_from_the_semiconductors": 10, "structure_from_the_learned_potential": {"lattice_angstrom": [[4.718, 2.724, 0.0], [-4.718, 2.724, 0.0], [1.04, -1.46, 36.758]], "species": ["Zn", "Zn", "Zn", "Hf", "Zn", "Hf", "N", "N", "N", "Hf", "Ga", "N", "N", "N", "Ga", "Ga", "Al", "Al", "Al", "N", "N", "N", "Ga", "Ga", "Ga", "N", "N", "N", "Al", "Al", "Al", "N", "N", "N", "Ga", "Ga", "Ga", "N", "N", "N", "Al", "Al", "Al", "N", "N", "N", "Ga", "Ga", "Ga", "N", "N", "N", "Al", "Al", "N", "N", "N", "Hf", "Hf", "Zn", "Zn", "Zn", "Hf", "Zn", "Hf", "Zn", "Zn", "Zn", "Hf", "Zn", "Hf"], "cartesian_positions_angstrom": [[2.911, 2.823, -15.047], [-1.828, 2.798, -15.029], [0.6, 1.507, -14.866], [0.319, 4.177, -13.199], [-0.934, 1.27, -12.986], [1.879, 1.69, -11.938], [1.93, 3.735, -11.892], [-1.003, 3.388, -11.865], [1.566, 0.884, -10.047], [-1.882, 2.118, -10.47], [1.541, 0.932, -8.068], [-1.619, 2.74, -7.305], [1.601, 2.689, -7.285], [0.02, 0.036, -7.276], [0.008, 3.634, -7.515], [3.177, 3.572, -8.134], [-1.609, 2.709, -5.378], [0.004, 0.039, -5.362], [1.607, 2.7, -5.367], [-3.145, 3.631, -4.801], [-1.574, 0.911, -4.813], [-0.001, 3.629, -4.883], [-3.145, 3.632, -2.846], [-1.573, 0.908, -2.846], [0.0, 3.632, -2.846], [-1.573, 2.724, -2.178], [0.0, 0.0, -2.178], [1.573, 2.724, -2.178], [-1.573, 2.724, -0.286], [0.0, 0.0, -0.286], [1.573, 2.724, -0.286], [-3.145, 3.632, 0.286], [-1.573, 0.908, 0.286], [0.0, 3.632, 0.286], [-3.145, 3.632, 2.252], [-1.573, 0.908, 2.252], [0.0, 3.632, 2.252], [-1.573, 2.724, 2.919], [0.0, 0.0, 2.919], [1.573, 2.724, 2.919], [-1.572, 2.725, 4.821], [0.001, 0.001, 4.789], [1.574, 2.724, 4.785], [-3.162, 3.645, 5.397], [-1.576, 0.887, 5.397], [0.02, 3.64, 5.397], [3.143, 3.578, 7.333], [0.05, 3.66, 7.333], [1.526, 0.94, 7.333], [-1.573, 2.726, 7.825], [-4.719, 2.726, 8.097], [1.572, 2.726, 8.162], [-1.572, 2.727, 9.6], [-4.718, 2.726, 10.024], [-3.048, 3.388, 10.58], [-1.409, 1.118, 10.581], [-0.261, 3.672, 10.582], [1.573, 2.727, 10.364], [-1.572, 2.727, 12.145], [3.152, 2.712, 13.754], [0.773, 1.366, 13.754], [0.794, 4.1, 13.759], [-1.575, 2.718, 15.185], [1.572, 2.719, 15.79], [-4.72, 2.724, 16.26], [0.003, 2.726, 17.794], [-2.347, 1.355, 17.776], [-2.349, 4.084, 17.783], [0.028, 5.44, 19.286], [-1.613, 2.711, 19.784], [1.594, 2.711, 20.344]]}, "structure_relaxed_in_r2scan": {"lattice_angstrom": [[4.718, 2.724, 0.0], [-4.718, 2.724, 0.0], [1.1, -1.405, 36.681]], "species": ["Zn", "Zn", "Zn", "Hf", "Zn", "Hf", "N", "N", "N", "Hf", "Ga", "N", "N", "N", "Ga", "Ga", "Al", "Al", "Al", "N", "N", "N", "Ga", "Ga", "Ga", "N", "N", "N", "Al", "Al", "Al", "N", "N", "N", "Ga", "Ga", "Ga", "N", "N", "N", "Al", "Al", "Al", "N", "N", "N", "Ga", "Ga", "Ga", "N", "N", "N", "Al", "Al", "N", "N", "N", "Hf", "Hf", "Zn", "Zn", "Zn", "Hf", "Zn", "Hf", "Zn", "Zn", "Zn", "Hf", "Zn", "Hf"], "cartesian_positions_angstrom": [[2.85, 2.743, -15.066], [-1.921, 2.711, -15.11], [0.507, 1.453, -14.939], [0.18, 4.168, -13.184], [-1.054, 1.254, -13.03], [1.783, 1.606, -12.003], [1.718, 3.628, -11.884], [-1.15, 3.196, -12.019], [1.565, 0.812, -10.06], [-1.977, 1.982, -10.555], [1.555, 0.915, -8.117], [-1.616, 2.752, -7.27], [1.589, 2.684, -7.291], [0.028, 0.028, -7.276], [0.003, 3.632, -7.577], [3.177, 3.601, -8.128], [-1.601, 2.72, -5.382], [0.006, 0.033, -5.381], [1.601, 2.701, -5.388], [-3.146, 3.633, -4.787], [-1.573, 0.911, -4.806], [0.007, 3.633, -4.838], [-3.145, 3.632, -2.846], [-1.573, 0.908, -2.846], [0.0, 3.632, -2.846], [-1.573, 2.724, -2.178], [0.0, 0.0, -2.178], [1.573, 2.724, -2.178], [-1.573, 2.724, -0.286], [0.0, 0.0, -0.286], [1.573, 2.724, -0.286], [-3.145, 3.632, 0.286], [-1.573, 0.908, 0.286], [0.0, 3.632, 0.286], [-3.145, 3.632, 2.252], [-1.573, 0.908, 2.252], [0.0, 3.632, 2.252], [-1.573, 2.724, 2.919], [0.0, 0.0, 2.919], [1.573, 2.724, 2.919], [-1.571, 2.719, 4.844], [0.003, 0.003, 4.806], [1.568, 2.724, 4.8], [-3.155, 3.643, 5.384], [-1.576, 0.882, 5.383], [0.014, 3.645, 5.384], [3.127, 3.567, 7.352], [0.064, 3.65, 7.352], [1.524, 0.956, 7.352], [-1.574, 2.725, 7.801], [-4.719, 2.724, 8.06], [1.572, 2.724, 8.16], [-1.574, 2.725, 9.594], [-4.719, 2.723, 10.01], [-3.047, 3.386, 10.535], [-1.411, 1.115, 10.53], [-0.263, 3.669, 10.534], [1.572, 2.724, 10.522], [-1.572, 2.719, 12.148], [3.123, 2.724, 13.622], [0.791, 1.383, 13.616], [0.792, 4.07, 13.625], [-1.588, 2.732, 15.104], [1.56, 2.725, 15.666], [-4.717, 2.738, 16.064], [-0.019, 2.691, 17.662], [-2.372, 1.333, 17.665], [-2.384, 4.064, 17.649], [-0.026, 5.383, 19.131], [-1.637, 2.709, 19.66], [1.559, 2.677, 20.253]]}}, {"contact_face": "(111)", "contact_strains_percent": [-6.7, -6.7], "area_angstrom2": 60.0, "formula": "Al27Ga29Hf22N63Zn35", "electron_barrier_eV": 0.99, "hole_barrier_eV": 3.2, "interface_energy_J_per_m2": -0.43, "rough_electron_barrier_at_the_opposite_face_eV": 1.72, "k_mesh": [4, 4, 1], "largest_force_eV_per_angstrom": 0.083, "relaxation_settled": true, "thickest_mixed_layer_angstrom": 3.4, "contact_atoms": 57, "contact_atoms_over_3.6_angstrom_from_the_semiconductors": 28, "structure_from_the_learned_potential": {"lattice_angstrom": [[6.291, 5.448, 0.0], [-7.864, 2.724, 0.0], [0.133, 1.424, 37.252]], "species": ["Zn", "Zn", "Zn", "Zn", "Zn", "Zn", "Zn", "Zn", "Zn", "Zn", "Hf", "Hf", "Hf", "Hf", "Hf", "N", "Zn", "N", "N", "N", "N", "N", "N", "Hf", "Hf", "Ga", "Ga", "N", "N", "N", "N", "N", "N", "N", "Ga", "Ga", "Ga", "Ga", "Ga", "Al", "Al", "Al", "Al", "Al", "Al", "Al", "N", "N", "N", "N", "N", "N", "N", "Ga", "Ga", "Ga", "Ga", "Ga", "Ga", "Ga", "N", "N", "N", "N", "N", "N", "N", "Al", "Al", "Al", "Al", "Al", "Al", "Al", "N", "N", "N", "N", "N", "N", "N", "Ga", "Ga", "Ga", "Ga", "Ga", "Ga", "Ga", "N", "N", "N", "N", "N", "N", "N", "Al", "Al", "Al", "Al", "Al", "Al", "Al", "N", "N", "N", "N", "N", "N", "N", "Ga", "Ga", "Ga", "Ga", "Ga", "Ga", "Ga", "N", "N", "N", "N", "N", "N", "N", "Al", "Al", "Al", "Al", "Al", "Al", "Hf", "N", "N", "N", "N", "N", "N", "N", "Hf", "Hf", "Zn", "Zn", "Zn", "Ga", "Zn", "Zn", "Zn", "Zn", "Zn", "Zn", "Hf", "Hf", "Hf", "Zn", "Zn", "Zn", "Hf", "Hf", "Hf", "Zn", "Zn", "Zn", "Zn", "Zn", "Zn", "Zn", "Zn", "Zn", "Hf", "Hf", "Hf", "Zn", "Zn", "Zn", "Hf", "Hf", "Hf"], "cartesian_positions_angstrom": [[-4.061, 3.279, -14.895], [1.022, 2.356, -14.252], [2.022, 4.758, -14.461], [-0.327, 4.42, -14.511], [-8.166, 2.856, -14.68], [-1.833, 6.084, -13.705], [-3.047, 1.349, -13.745], [4.113, 4.662, -13.059], [-2.279, 3.634, -13.134], [3.232, 2.406, -13.126], [-5.869, 2.362, -13.005], [-0.733, 1.347, -11.881], [-0.241, 4.682, -11.48], [2.806, 5.572, -10.73], [-3.086, 5.641, -10.762], [1.017, 6.385, -11.599], [-2.6, 2.912, -10.789], [0.24, 3.335, -10.074], [-6.743, 3.317, -11.395], [3.241, 3.841, -9.769], [-3.9, 3.928, -9.839], [-1.833, 1.137, -10.096], [-1.275, 5.982, -9.91], [1.94, 2.238, -10.353], [0.179, 7.367, -10.014], [-1.583, 0.95, -8.08], [-1.557, 6.27, -7.831], [-1.622, 8.152, -7.351], [-4.746, 2.687, -7.205], [1.566, 2.771, -7.274], [3.207, 5.495, -7.233], [0.047, 5.402, -7.285], [-1.61, 2.761, -7.405], [-3.148, 5.436, -7.244], [-3.274, 3.652, -7.958], [-0.006, 3.622, -8.052], [1.661, 6.318, -7.996], [3.178, 3.693, -7.808], [-6.294, 3.663, -7.892], [-4.724, 2.708, -5.339], [-3.142, 5.438, -5.346], [-1.582, 2.733, -5.433], [0.021, 5.432, -5.373], [-0.015, 0.002, -5.397], [1.564, 2.735, -5.358], [3.163, 5.472, -5.348], [-6.304, 3.635, -4.828], [3.146, 3.638, -4.818], [-3.144, 3.625, -4.815], [-1.562, 6.356, -4.836], [-1.562, 0.929, -4.828], [-0.017, 3.624, -4.825], [1.574, 6.342, -4.792], [-6.291, 3.632, -2.846], [3.145, 3.632, -2.846], [-3.145, 3.632, -2.846], [-1.573, 6.356, -2.846], [-1.573, 0.908, -2.846], [0.0, 3.632, -2.846], [1.573, 6.356, -2.846], [-4.718, 2.724, -2.178], [-3.145, 5.448, -2.178], [-1.573, 2.724, -2.178], [0.0, 5.448, -2.178], [0.0, 0.0, -2.178], [1.573, 2.724, -2.178], [3.145, 5.448, -2.178], [-4.718, 2.724, -0.286], [-3.145, 5.448, -0.286], [-1.573, 2.724, -0.286], [0.0, 5.448, -0.286], [0.0, 0.0, -0.286], [1.573, 2.724, -0.286], [3.145, 5.448, -0.286], [-6.291, 3.632, 0.286], [3.145, 3.632, 0.286], [-3.145, 3.632, 0.286], [-1.573, 6.356, 0.286], [-1.573, 0.908, 0.286], [0.0, 3.632, 0.286], [1.573, 6.356, 0.286], [-6.291, 3.632, 2.252], [3.145, 3.632, 2.252], [-3.145, 3.632, 2.252], [-1.573, 6.356, 2.252], [-1.573, 0.908, 2.252], [0.0, 3.632, 2.252], [1.573, 6.356, 2.252], [-4.718, 2.724, 2.919], [-3.145, 5.448, 2.919], [-1.573, 2.724, 2.919], [0.0, 5.448, 2.919], [0.0, 0.0, 2.919], [1.573, 2.724, 2.919], [3.145, 5.448, 2.919], [-4.712, 2.718, 4.799], [-3.132, 5.447, 4.799], [-1.577, 2.724, 4.798], [-0.005, 5.466, 4.802], [-0.008, -0.008, 4.798], [1.575, 2.721, 4.805], [3.15, 5.452, 4.798], [-6.297, 3.606, 5.364], [3.166, 3.635, 5.367], [-3.147, 3.635, 5.407], [-1.577, 6.359, 5.449], [-1.571, 0.908, 5.409], [-0.012, 3.652, 5.356], [1.576, 6.351, 5.418], [-0.03, 3.667, 7.271], [-6.321, 3.569, 7.287], [3.203, 3.635, 7.293], [-1.562, 0.905, 7.359], [-3.151, 3.65, 7.359], [1.595, 6.36, 7.364], [-1.598, 6.371, 7.425], [1.57, 2.72, 7.768], [-1.558, 2.739, 8.008], [-4.732, 2.737, 8.034], [3.155, 5.426, 8.042], [-3.155, 5.437, 8.13], [-0.011, 0.016, 8.128], [0.01, 5.452, 8.096], [1.583, 2.675, 9.537], [-1.498, 2.724, 9.859], [-4.746, 2.833, 9.9], [3.18, 5.348, 9.914], [-3.208, 5.412, 10.071], [-0.047, 0.092, 10.073], [0.046, 5.468, 10.203], [2.99, 3.534, 10.503], [-6.288, 3.761, 10.505], [0.133, 3.436, 10.529], [-3.09, 3.545, 10.589], [-1.676, 0.966, 10.596], [1.775, 6.503, 10.625], [-1.718, 6.445, 10.65], [-3.073, 1.869, 11.978], [1.609, 2.687, 12.05], [-1.618, 6.4, 12.673], [0.008, 4.562, 13.79], [0.791, 6.831, 13.835], [2.362, 5.007, 13.863], [-4.692, 3.64, 13.87], [-0.763, 2.28, 13.881], [-3.897, 5.89, 13.897], [4.757, 5.465, 13.89], [-7.064, 3.203, 13.91], [-2.345, 4.087, 13.915], [-3.128, 1.817, 15.344], [1.595, 2.736, 15.354], [-1.537, 6.362, 15.436], [-1.004, 3.643, 16.076], [-5.734, 2.723, 16.08], [3.696, 4.552, 16.082], [-0.514, 0.921, 16.706], [1.091, 5.456, 16.698], [-3.639, 4.54, 16.691], [-1.263, 5.003, 18.318], [-6.02, 4.099, 18.23], [3.437, 5.897, 18.379], [0.295, 3.205, 18.307], [-4.438, 2.235, 18.324], [-2.838, 6.83, 18.266], [-2.079, 2.729, 18.279], [-0.477, 7.257, 18.328], [2.632, 3.653, 18.258], [-0.451, 0.978, 19.832], [1.126, 5.358, 20.041], [-3.711, 4.566, 19.713], [-1.548, 6.39, 20.596], [1.632, 2.686, 20.723], [-3.092, 1.828, 20.67], [-1.19, 3.737, 21.283], [-5.737, 2.658, 21.281], [3.855, 4.568, 21.313]]}, "structure_relaxed_in_r2scan": {"lattice_angstrom": [[6.291, 5.448, 0.0], [-7.864, 2.724, 0.0], [0.096, 1.603, 37.405]], "species": ["Zn", "Zn", "Zn", "Zn", "Zn", "Zn", "Zn", "Zn", "Zn", "Zn", "Hf", "Hf", "Hf", "Hf", "Hf", "N", "Zn", "N", "N", "N", "N", "N", "N", "Hf", "Hf", "Ga", "Ga", "N", "N", "N", "N", "N", "N", "N", "Ga", "Ga", "Ga", "Ga", "Ga", "Al", "Al", "Al", "Al", "Al", "Al", "Al", "N", "N", "N", "N", "N", "N", "N", "Ga", "Ga", "Ga", "Ga", "Ga", "Ga", "Ga", "N", "N", "N", "N", "N", "N", "N", "Al", "Al", "Al", "Al", "Al", "Al", "Al", "N", "N", "N", "N", "N", "N", "N", "Ga", "Ga", "Ga", "Ga", "Ga", "Ga", "Ga", "N", "N", "N", "N", "N", "N", "N", "Al", "Al", "Al", "Al", "Al", "Al", "Al", "N", "N", "N", "N", "N", "N", "N", "Ga", "Ga", "Ga", "Ga", "Ga", "Ga", "Ga", "N", "N", "N", "N", "N", "N", "N", "Al", "Al", "Al", "Al", "Al", "Al", "Hf", "N", "N", "N", "N", "N", "N", "N", "Hf", "Hf", "Zn", "Zn", "Zn", "Ga", "Zn", "Zn", "Zn", "Zn", "Zn", "Zn", "Hf", "Hf", "Hf", "Zn", "Zn", "Zn", "Hf", "Hf", "Hf", "Zn", "Zn", "Zn", "Zn", "Zn", "Zn", "Zn", "Zn", "Zn", "Hf", "Hf", "Hf", "Zn", "Zn", "Zn", "Hf", "Hf", "Hf"], "cartesian_positions_angstrom": [[-4.198, 3.372, -14.949], [1.141, 2.182, -14.456], [1.961, 4.584, -14.303], [-0.404, 4.147, -14.446], [-7.983, 2.68, -14.752], [-1.804, 5.975, -13.628], [-3.211, 1.306, -13.987], [4.192, 4.738, -13.16], [-2.431, 3.563, -13.086], [3.214, 2.472, -13.112], [-5.808, 2.31, -12.973], [-0.727, 1.333, -11.992], [-0.226, 4.633, -11.522], [2.831, 5.535, -10.768], [-3.079, 5.626, -10.788], [1.016, 6.356, -11.55], [-2.494, 2.925, -10.695], [0.291, 3.385, -10.029], [-6.756, 3.323, -11.409], [3.268, 3.849, -9.765], [-3.857, 3.933, -9.808], [-1.836, 1.141, -10.137], [-1.298, 5.982, -9.886], [1.937, 2.228, -10.372], [0.159, 7.357, -9.996], [-1.583, 0.952, -8.117], [-1.565, 6.265, -7.867], [-1.629, 8.149, -7.348], [-4.761, 2.685, -7.21], [1.575, 2.78, -7.253], [3.223, 5.492, -7.231], [0.038, 5.409, -7.272], [-1.603, 2.762, -7.406], [-3.146, 5.436, -7.225], [-3.285, 3.65, -7.957], [0.012, 3.636, -8.063], [1.668, 6.31, -7.997], [3.187, 3.689, -7.829], [-6.304, 3.68, -7.921], [-4.733, 2.709, -5.355], [-3.141, 5.441, -5.348], [-1.58, 2.733, -5.452], [0.018, 5.435, -5.384], [-0.017, 0.004, -5.415], [1.566, 2.736, -5.367], [3.166, 5.473, -5.362], [-6.308, 3.635, -4.81], [3.149, 3.64, -4.798], [-3.146, 3.622, -4.807], [-1.562, 6.361, -4.814], [-1.56, 0.932, -4.812], [-0.015, 3.626, -4.81], [1.576, 6.344, -4.786], [-6.291, 3.632, -2.846], [3.145, 3.632, -2.846], [-3.145, 3.632, -2.846], [-1.573, 6.356, -2.846], [-1.573, 0.908, -2.846], [0.0, 3.632, -2.846], [1.573, 6.356, -2.846], [-4.718, 2.724, -2.178], [-3.145, 5.448, -2.178], [-1.573, 2.724, -2.178], [0.0, 5.448, -2.178], [0.0, 0.0, -2.178], [1.573, 2.724, -2.178], [3.145, 5.448, -2.178], [-4.718, 2.724, -0.286], [-3.145, 5.448, -0.286], [-1.573, 2.724, -0.286], [0.0, 5.448, -0.286], [0.0, 0.0, -0.286], [1.573, 2.724, -0.286], [3.145, 5.448, -0.286], [-6.291, 3.632, 0.286], [3.145, 3.632, 0.286], [-3.145, 3.632, 0.286], [-1.573, 6.356, 0.286], [-1.573, 0.908, 0.286], [0.0, 3.632, 0.286], [1.573, 6.356, 0.286], [-6.291, 3.632, 2.252], [3.145, 3.632, 2.252], [-3.145, 3.632, 2.252], [-1.573, 6.356, 2.252], [-1.573, 0.908, 2.252], [0.0, 3.632, 2.252], [1.573, 6.356, 2.252], [-4.718, 2.724, 2.919], [-3.145, 5.448, 2.919], [-1.573, 2.724, 2.919], [0.0, 5.448, 2.919], [0.0, 0.0, 2.919], [1.573, 2.724, 2.919], [3.145, 5.448, 2.919], [-4.715, 2.716, 4.809], [-3.129, 5.446, 4.807], [-1.576, 2.725, 4.808], [-0.004, 5.462, 4.809], [-0.007, -0.014, 4.806], [1.576, 2.722, 4.817], [3.149, 5.45, 4.808], [-6.299, 3.608, 5.356], [3.17, 3.634, 5.36], [-3.148, 3.635, 5.393], [-1.57, 6.355, 5.444], [-1.568, 0.906, 5.394], [-0.009, 3.652, 5.358], [1.574, 6.349, 5.412], [-0.02, 3.682, 7.298], [-6.322, 3.572, 7.296], [3.207, 3.63, 7.302], [-1.563, 0.898, 7.356], [-3.148, 3.645, 7.356], [1.58, 6.349, 7.384], [-1.576, 6.359, 7.449], [1.576, 2.718, 7.758], [-1.558, 2.732, 7.968], [-4.728, 2.734, 8.003], [3.155, 5.425, 8.019], [-3.147, 5.432, 8.102], [-0.012, 0.012, 8.103], [0.015, 5.45, 8.139], [1.586, 2.666, 9.548], [-1.496, 2.718, 9.832], [-4.741, 2.83, 9.886], [3.19, 5.342, 9.909], [-3.21, 5.413, 10.071], [-0.038, 0.092, 10.076], [0.07, 5.446, 10.34], [2.994, 3.53, 10.459], [-6.281, 3.746, 10.462], [0.128, 3.415, 10.449], [-3.08, 3.548, 10.539], [-1.67, 0.963, 10.558], [1.799, 6.515, 10.584], [-1.71, 6.441, 10.632], [-3.052, 1.886, 11.976], [1.629, 2.657, 12.114], [-1.642, 6.395, 12.664], [-0.016, 4.555, 13.605], [0.776, 6.818, 13.831], [2.336, 4.994, 13.772], [-4.7, 3.636, 13.83], [-0.768, 2.272, 13.886], [-3.923, 5.884, 13.907], [4.741, 5.468, 13.836], [-7.068, 3.201, 13.855], [-2.364, 4.092, 13.878], [-3.154, 1.818, 15.314], [1.557, 2.728, 15.401], [-1.549, 6.376, 15.432], [-1.023, 3.66, 16.057], [-5.754, 2.734, 16.063], [3.683, 4.55, 16.073], [-0.567, 0.933, 16.762], [1.098, 5.466, 16.74], [-3.647, 4.538, 16.748], [-1.289, 5.0, 18.398], [-6.027, 4.107, 18.211], [3.421, 5.886, 18.514], [0.284, 3.209, 18.31], [-4.452, 2.243, 18.359], [-2.862, 6.824, 18.312], [-2.09, 2.731, 18.352], [-0.495, 7.254, 18.342], [2.618, 3.648, 18.298], [-0.408, 0.982, 19.883], [1.04, 5.336, 20.13], [-3.742, 4.577, 19.832], [-1.571, 6.379, 20.687], [1.641, 2.679, 20.748], [-3.184, 1.845, 20.684], [-1.249, 3.662, 21.441], [-5.722, 2.618, 21.585], [3.894, 4.788, 21.473]]}}], "notes_on_the_results": {"notes": ["in cells 1 and 2 one or more of the contact's atoms have at least four N neighbours, as in their nitride, which the mixed layer's thickness can miss; the barrier is that of this reacted interface", "in cells 1 and 2 the two interfaces together hold much more N than the semiconductor's formula gives, as the search could add and remove atoms; a real contact with less N to draw on could have another barrier", "in 1 of its 2 cells the two crystals have mixed, so the interface isn't abrupt: the barrier there is that of the mixed layer found, and not of the contact's own crystal and face, and the interface energy includes the heat of that reaction, as far as this thin cell and short search let it go", "the search could add or remove atoms at the chemical potentials given, as if from a reservoir, and the interface energy includes what that gained; had the two crystals been their only source, with pure elements left over or the alloy's proportions shifted, the same cells would give 0.65 J/m², or less if those elements reacted in turn"]}, "run_times": ["structure search with the learned potential PET-MAD, 3 runs (71 to 176 atoms): 378 to 1,197 s each on 16 vCPUs (AMD EPYC, Intel Xeon).", "r²SCAN relaxation in our DFT code, 2 runs (71 to 176 atoms): 548 to 567 s each on 16 vCPUs (Intel Xeon).", "r²SCAN single point in our DFT code (71 atoms): 287 s on 16 vCPUs (Intel Xeon).", "r²SCAN single point in our DFT code (176 atoms): 421 s on 16 vCPUs (Intel Xeon)."]}